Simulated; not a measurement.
{"formula": "Ba3(PO4)2", "space_group": "R-3m", "property": "phonon spectrum", "method": {"name": "harmonic phonons by finite displacements in r²SCAN", "program": "The DFT code for the forces and phonopy 4.13 for the interpolation, with our own scripts for the force constants and sums", "known_error": "In our tests of r²SCAN on insulators without moments, the highest optical frequency at Γ, without any longitudinal shift, was typically 1.3% from the measured one (91 crystals) and the entropy at 298 K 1.2% (62), with nine in ten within about 6 and 4%, but one soft polar mode was 30% too low."}, "notes": ["The force constants are from frozen waves at 4 distinct wavevectors, on a superlattice that is at least 11 Å across.", "The LO–TO splitting is from Born charges and ε∞ found by perturbation theory with r²SCAN.", "The optical frequencies at Γ are without the shift of the longitudinal modes.", "The sums over the modes are given whether or not the crystal survives to each temperature, and leave out anharmonicity and thermal expansion.", "An instability between the calculated wavevectors could be missed, as could a weak one to a uniform strain.", "The Debye temperature is that of a Debye spectrum with the same mean frequency, and can lie far from the usual one, which rests on the sound waves.", "The dispersion's lines are in the reciprocal axes of the conventional cell, and run from Γ up to the wave that doubles the primitive cell. A point with * is interpolated, which is least sure for the lowest branches, and can make a real mode imaginary. At ζ = 0 the longitudinal modes have their shift for that direction.", "Wavevectors q are in the reciprocal axes of the conventional cell.", "The remaining notes are on the crystal's structure and ground state.", "The gap in r²SCAN is typically 20 to 30% too narrow, by our tests."], "values": {"has_imaginary_modes": false, "highest_frequency_cm-1": 1113, "optical_frequencies_at_gamma_cm-1": [67, 67, 106, 108, 108, 124, 124, 139, 158, 158, 158, 169, 173, 197, 197, 199, 205, 205, 406, 406, 420, 420, 546, 549, 549, 555, 555, 597, 923, 927, 981, 981, 987, 987, 1031, 1044], "highest_longitudinal_frequency_at_gamma_cm-1": 1113, "frequencies_at_zone_boundary_cm-1": {"q = (0, 0, 3/2)": [55, 55, 67, 67, 68, 68, 91, 121, 122, 128, 128, 158, 160, 160, 173, 198, 198, 205, 205, 206, 243, 403, 403, 423, 423, 547, 547, 557, 557, 585, 586, 924, 926, 979, 979, 990, 990, 1046, 1113], "q = (1/2, 0, 1/2)": [57, 62, 81, 84, 86, 92, 103, 112, 131, 137, 150, 155, 163, 178, 191, 193, 197, 206, 214, 232, 238, 404, 404, 419, 453, 548, 550, 557, 565, 572, 581, 920, 922, 977, 987, 999, 1018, 1036, 1069], "q = (0, 1/2, 1)": [58, 61, 70, 72, 82, 107, 109, 115, 133, 140, 152, 160, 162, 168, 188, 191, 205, 209, 210, 224, 246, 401, 421, 429, 432, 546, 550, 558, 565, 568, 583, 921, 921, 979, 985, 1010, 1021, 1042, 1056]}, "dispersion_cm-1": {"(ζ, 0, 0)": {"ζ = 0": [0, 0, 0, 67, 77, 106, 108, 108, 124, 139, 158, 158, 159, 161, 169, 173, 197, 199, 205, 205, 263, 406, 406, 420, 420, 546, 549, 555, 555, 568, 597, 923, 927, 981, 981, 987, 1031, 1044, 1067], "ζ = 3/4*": [54, 57, 69, 73, 79, 93, 106, 111, 128, 130, 139, 155, 165, 178, 179, 188, 202, 203, 206, 220, 244, 403, 409, 422, 434, 545, 548, 557, 559, 577, 586, 921, 924, 978, 988, 993, 1010, 1039, 1086], "ζ = 3/2": [58, 61, 70, 72, 82, 107, 109, 115, 133, 140, 152, 160, 162, 168, 188, 191, 205, 209, 210, 224, 246, 401, 421, 429, 432, 546, 550, 558, 565, 568, 583, 921, 921, 979, 985, 1010, 1021, 1042, 1056]}, "(ζ, ζ, 0)": {"ζ = 0": [0, 0, 0, 67, 77, 106, 108, 108, 124, 139, 158, 158, 159, 161, 169, 173, 197, 199, 205, 205, 263, 406, 406, 420, 420, 546, 549, 555, 555, 568, 597, 923, 927, 981, 981, 987, 1031, 1044, 1067], "ζ = 1/3*": [54, 62, 73, 85, 87, 102, 115, 121, 135, 137, 149, 154, 162, 172, 189, 196, 212, 214, 220, 224, 227, 401, 416, 426, 441, 543, 551, 560, 569, 570, 580, 920, 921, 983, 984, 1012, 1028, 1036, 1046], "ζ = 1/2": [58, 61, 70, 72, 82, 107, 109, 115, 133, 140, 152, 160, 162, 168, 188, 191, 205, 209, 210, 224, 246, 401, 421, 429, 432, 546, 550, 558, 565, 568, 583, 921, 921, 979, 985, 1010, 1021, 1042, 1056]}, "(0, 0, ζ)": {"ζ = 0": [0, 0, 0, 67, 67, 106, 108, 108, 124, 124, 146, 158, 158, 159, 173, 197, 197, 199, 205, 205, 252, 406, 406, 420, 420, 549, 549, 555, 555, 570, 597, 925, 927, 981, 981, 987, 987, 1044, 1113], "ζ = 3/4*": [32, 32, 59, 63, 63, 94, 94, 109, 126, 126, 141, 158, 159, 159, 173, 198, 198, 202, 205, 205, 248, 404, 404, 422, 422, 548, 548, 556, 556, 575, 594, 924, 927, 980, 980, 989, 989, 1045, 1113], "ζ = 3/2": [55, 55, 67, 67, 68, 68, 91, 121, 122, 128, 128, 158, 160, 160, 173, 198, 198, 205, 205, 206, 243, 403, 403, 423, 423, 547, 547, 557, 557, 585, 586, 924, 926, 979, 979, 990, 990, 1046, 1113]}}, "density_of_states": {"bin_width_cm-1": 100, "percent_of_modes": [15, 27, 12, 0, 10, 15, 0, 0, 0, 12, 9, 0]}, "mean_frequency_cm-1": 410, "mean_frequency_by_element_cm-1": {"Ba": 102, "P": 632, "O": 470}, "debye_temperature_of_the_mean_frequency_K": 787, "widest_gap_cm-1": 322, "branch_groups": [{"branches": 21, "range_cm-1": [0, 263], "kinetic_energy_percent": {"O": 48, "Ba": 43}}, {"branches": 4, "range_cm-1": [400, 453], "kinetic_energy_percent": {"O": 99}}, {"branches": 6, "range_cm-1": [543, 597], "kinetic_energy_percent": {"O": 78, "P": 22}}, {"branches": 2, "range_cm-1": [919, 927], "kinetic_energy_percent": {"O": 99}}, {"branches": 6, "range_cm-1": [977, 1113], "kinetic_energy_percent": {"O": 56, "P": 44}}], "zero_point_energy_meV_per_atom": 76.3, "vibrational_free_energy_meV_per_atom": {"50 K": 76, "100 K": 73, "200 K": 61, "298 K": 42, "600 K": -52, "1000 K": -230}, "vibrational_entropy_J_per_K_mol_atoms": {"50 K": 2.4, "100 K": 7.4, "200 K": 15.8, "298 K": 22.3, "600 K": 36.5, "1000 K": 48.3}, "isochoric_heat_capacity_J_per_K_mol_atoms": {"50 K": 4.7, "100 K": 9.7, "200 K": 14.8, "298 K": 17.8, "600 K": 22.2, "1000 K": 23.8}, "isochoric_specific_heat_at_298_K_J_per_g_K": 0.385, "mean_on_site_force_constant_N_per_m": {"Ba": 104, "P": 983, "O": 300}, "rms_displacement_along_one_axis_at_298_K_Å": {"Ba": 0.092, "P": 0.077, "O": 0.105}, "rms_displacement_along_one_axis_at_0_K_Å": {"Ba": 0.038, "P": 0.042, "O": 0.062}, "rms_displacement_by_axis_at_298_K_Å": {"Ba": {"c": 0.082, "perpendicular to c": 0.096}, "P": {"c": 0.075, "perpendicular to c": 0.077}, "O": {"c": 0.099, "perpendicular to c": 0.108}}}, "measured": ["The measured highest Raman-active phonon that isn't an LO mode is 1043 cm⁻¹, at room temperature, by Raman spectroscopy, on a powder (Zhai et al., Solid State Communications, 2011).", "A measured frequency includes anharmonicity, which a harmonic one leaves out, and a mode that the measurement doesn't see can lie higher.", "Measured: standard entropy 85.1 cal/(mol K).", "Measured: standard entropy 85.1 cal/(mol K), or 27.4 J/(K·mol of atoms)."], "structure": {"cell": {"a": 5.613, "c": 21.063}, "sites": [["Ba", "3a", 0, 0, 0], ["Ba", "6c", 0, 0, 0.2088], ["P", "6c", 0, 0, 0.4075], ["O", "6c", 0, 0, 0.3345], ["O", "18h", 0.1501, 0.8499, 0.5674]], "relaxed_in": "r²SCAN", "starting_structure": "a measured one from the Crystallography Open Database"}, "ground_state": {"method": "r²SCAN", "program": "dft", "energy_above_hull_meV_per_atom": 0, "magnetic_order": "none"}, "notes_on_the_results": {"notes": ["The zone's boundary is listed only where a wave doubles the cell. The softest mode there has 90% of its kinetic energy on Ba, and moves the atoms mostly perpendicular to c. Ba moves furthest."]}, "run_times": {"this_property": ["r²SCAN single point, 13 runs (13 atoms, 4×4×4 k-mesh): 8 to 23 s each on 4 vCPUs (AMD EPYC), summing to 3.8 min.", "r²SCAN single point, 32 runs (26 atoms, 32 k-points): 8 to 14 s each on 16 vCPUs (AMD EPYC), summing to 6.0 min.", "r²SCAN DFPT permittivity and Born charges with their ground state (13 atoms, 4×4×4 k-mesh, further k-points of its own for the field's response): 9 s on 16 vCPUs (AMD EPYC).", "phonopy, phonon spectrum and thermal properties from given force constants (13 atoms): 3 s on 4 vCPUs (AMD EPYC).", "phonopy, phonon density of states from given force constants (13 atoms): 3 s on 4 vCPUs (AMD EPYC).", "phonopy, phonon dispersion from given force constants (13 atoms): 2 s on 4 vCPUs (AMD EPYC).", "Together these used 1.9 vCPU-hours."]}}